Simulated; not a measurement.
{"material": "amorphous Al₇₁Si₁₆Ba₈Sr₅ oxide", "nominal_atomic_percent": {"Al": 28.23, "Ba": 3.18, "O": 60.24, "Si": 6.36, "Sr": 1.99}, "how_its_cells_were_made": "The learned potential PET-MAD-S 1.6 cooled 6 melts of about 99 atoms (starting temperature 3300 to 3700 K) at 73 to 81 K/ps, with its pressure corrected to DFT's, to 45% of their starting temperature, and then to 300 K in a few ps. VASP, in r²SCAN+rVV10 without spin, then relaxed each glass's atoms and volume at 0 K. Springs kept the hot anions from pairing. So fast a quench leaves more disorder than a real glass has, and the composition may really crystallise or unmix.", "cell": "Number 1 of 6. One cell's values scatter about the glass's.", "atoms_in_the_cell": {"Al": 28, "Ba": 3, "O": 59, "Si": 6, "Sr": 2}, "structure": {"method": "A learned potential's quench, last relaxed in r²SCAN+rVV10 by our DFT code.", "cubic_cell_side_angstrom": 10.66, "positions_angstrom": {"Al": [[0.37, 2.13, 9.85], [0.51, 7.84, 4.19], [10.11, 8.98, 6.99], [9.9, 4.94, 4.28], [9.81, 8.24, 10.15], [8.74, 0.6, 10.37], [2.13, 10.15, 6.02], [1.19, 10.05, 0.18], [7.56, 9.27, 1.88], [5.09, 3.6, 4.67], [7.19, 5.33, 3.85], [6.03, 0.35, 10.32], [7.53, 9.21, 7.85], [3.49, 5.95, 7.61], [0.54, 5.93, 6.53], [8.3, 4.09, 6.4], [3.39, 0.87, 10.12], [8.23, 7.97, 4.75], [0.33, 1.88, 4.68], [6.7, 8.19, 10.3], [10.05, 0.64, 2.02], [2.1, 4.53, 4.8], [4.25, 10.01, 1.62], [3.69, 2.1, 6.16], [4.23, 2.03, 2.28], [1.79, 8.36, 8.18], [2.24, 10.16, 3.3], [4.56, 10.12, 7.4]], "Ba": [[4.37, 7.5, 4.49], [7.98, 3.25, 1.56], [7.08, 0.84, 4.87]], "O": [[9.82, 8.61, 5.17], [8.32, 0.18, 1.68], [0.53, 7.48, 7.23], [7.32, 8.91, 3.59], [0.98, 10.43, 2.0], [3.65, 2.56, 9.85], [2.89, 3.11, 2.03], [2.61, 2.36, 7.46], [6.65, 5.6, 2.23], [8.07, 2.46, 7.07], [2.26, 5.4, 6.39], [6.71, 7.6, 8.61], [1.59, 0.9, 9.97], [0.34, 7.53, 2.48], [8.53, 6.37, 4.19], [6.17, 9.88, 6.9], [10.21, 6.62, 0.16], [4.98, 6.57, 6.94], [3.19, 9.01, 7.19], [1.89, 8.88, 4.64], [10.43, 1.78, 6.32], [8.16, 8.16, 0.62], [6.39, 4.51, 10.58], [7.19, 5.14, 7.31], [3.09, 9.91, 0.26], [0.62, 3.63, 4.44], [8.75, 10.46, 6.95], [9.84, 4.88, 6.37], [8.2, 3.96, 4.55], [1.61, 0.65, 4.65], [7.38, 7.68, 6.27], [3.34, 3.27, 4.89], [0.56, 6.17, 4.74], [3.4, 8.76, 2.53], [1.57, 5.43, 1.29], [3.73, 0.49, 2.97], [4.71, 0.24, 9.02], [5.52, 7.08, 0.28], [4.15, 5.27, 1.24], [9.67, 1.39, 8.88], [3.77, 0.37, 6.06], [9.15, 8.5, 8.44], [1.05, 8.6, 9.81], [2.91, 5.4, 3.5], [5.41, 2.6, 6.11], [7.25, 1.61, 10.25], [2.76, 6.99, 8.72], [9.99, 10.0, 0.03], [3.78, 4.49, 8.42], [10.0, 1.84, 0.63], [0.9, 9.92, 7.26], [5.94, 9.57, 1.01], [5.7, 5.21, 4.7], [7.23, 9.88, 9.54], [9.91, 5.03, 2.44], [9.76, 1.41, 3.54], [5.58, 2.69, 3.21], [4.76, 1.07, 0.82], [1.2, 3.55, 9.3]], "Si": [[0.08, 6.15, 1.6], [6.56, 6.64, 7.28], [2.72, 3.3, 8.77], [2.85, 4.71, 2.03], [9.28, 1.35, 7.3], [5.73, 5.58, 0.88]], "Sr": [[5.97, 3.22, 8.66], [2.94, 7.35, 0.36]]}}, "density": {"method": "The volume that VASP's r²SCAN+rVV10 gave after the learned potential's quench.", "known_error": "It was 4% from the measured density (root mean square) in 45 oxide glasses and dense films.", "g_per_cm3": 3.37}, "thermal_conductivity": {"method": "Calculated by the harmonic theory of Allen and Feldman, in r²SCAN+rVV10 without spin, by our plane-wave PAW DFT code. That relaxed the cell's atoms again at its volume, to 0.003 eV/Å, and found its force constants by perturbation theory, at 500 eV and Γ. They were interpolated to 4×4×4 wavevectors, with the long-ranged forces of the Born charges. A mode's diffusivity sums its couplings to the others by the heat flux, and we gave that sum's delta function a Gaussian's standard deviation of 1.5 meV, which is four spacings of the lower half of the modes. The modes have Bose–Einstein statistics, and the structure is frozen at every temperature. Anharmonicity, the long free paths of sound waves, any electrons' heat and a film's interfaces are left out.", "known_error": "It usually reads low, and it failed its check on films. For about 55 bulk oxide glasses at room temperature, it gave a median 0.8 of the measured value, and 0.65 to 1.1 for eight in ten. About a quarter of those were measured as diffusivities, which we multiplied by our own heat capacities. For 19 oxide and nitride films the median was 0.8 too, but that range was 0.5 to 1.6, and it predicted the changes between one laboratory's films no better than assuming none. In–Zn and In–Ga–Zn oxides read 0.45 to 0.75, and no oxide of Hf or Zr could be checked. Other temperatures are nearly unchecked, and the cold values can be much lower still, as Si₃N₄'s was at 100 K.", "at_300_k_w_per_m_k": 1.03, "along_x_y_and_z_at_300_k_w_per_m_k": [1.16, 0.888, 1.04], "by_temperature_w_per_m_k": {"100 K": 0.418, "150 K": 0.64, "200 K": 0.81, "250 K": 0.936, "300 K": 1.03, "400 K": 1.15, "500 K": 1.22, "600 K": 1.27}}, "dielectric_response": {"method": "Perturbation theory in r²SCAN+rVV10 by our DFT code, on a shifted 2×2×2 mesh, with the ions' part from the harmonic modes at Γ. One soft mode can dominate that part in a cell.", "known_error": "These weren't themselves checked against measurements. In 356 oxide cells both constants were a median 2% above those of a method in VASP, whose static constant erred by about 25% against measured oxides. That one was 1.6 to 1.8 times too high for five of nine films with much La or Zr, and only 0.4 to 0.6 of the four highest measured constants, those of Nb₂O₅, SrTa₂O₆, LaLuO₃ and a bismuth borate.", "electronic_dielectric_constant": 2.73, "static_dielectric_constant": 7.96, "mean_born_charges_e": {"Al": 2.69, "Ba": 2.64, "O": -1.81, "Si": 3.15, "Sr": 2.46}}, "run_times": ["r²SCAN+rVV10 relaxation, perturbation theory with a field and Allen–Feldman sums in our DFT code (98 atoms): 388 s on 16 vCPUs (AMD EPYC)."]}